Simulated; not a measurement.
{"formula": "Ba2LaUO6", "space_group": "R-3", "property": "altermagnetism and spin splitting", "method": {"name": "r²SCAN+U (U = 1 eV on uranium)", "program": "dft", "known_error": "Its classing of a given order agreed with a second analysis for all 137 antiferromagnets in our tests, so it is as sure as the calculated order and structure."}, "notes": ["These values belong to the calculated collinear order, which may well not be the real one, and another order would have others.", "In the calculated order, spins are opposed in all of the U–U pairs at 6.25 Å and in none at 6.34 Å. The real crystal's pattern can be another.", "The values leave out spin–orbit coupling.", "The remaining notes are on the crystal's structure and ground state.", "The moments on uranium are the spins alone, without the orbital moment, which opposes the spin and is usually as large or larger. The real moments on uranium, and their order, may be quite different, or they may vanish.", "In our tests on UO₂, CeO₂ and CeF₃, the gap in r²SCAN+U was about 1 to 3 eV too narrow (against the measured gaps in Chen and Kaltsoyannis, J. Phys. Chem. C 126, 11426, 2022; Lukens et al., Chemical Science, 2023; and Itoh et al., Journal of Luminescence, 2009).", "With spin–orbit coupling a gap in r²SCAN+U is usually too narrow, so it needn't be nearer the real one than the gap without.", "r²SCAN+U can choose the wrong magnetic order, or give one to a crystal that really has none."], "caution": "The crystal's structure or ground state is in some doubt; see the notes after the results.", "structure": {"cell": {"a": 6.343, "c": 15.211}, "sites": [["Ba", "6c", 0, 0, 0.2537], ["La", "3a", 0, 0, 0], ["U", "3b", 0, 0, 0.5], ["O", "18f", 0.0232, 0.4323, 0.2478]], "relaxed_in": "r²SCAN+U (U = 1 eV on uranium)", "starting_structure": "a guess, made by putting other elements into another crystal's structure, and relaxing or resizing it with learned potentials"}, "values": {"is_altermagnet": false, "largest_spin_moment_within_a_sphere_μB": 0.91}, "ground_state": {"method": "r²SCAN+U", "program": "dft", "energy_above_hull_meV_per_atom": 0, "magnetic_order": "antiferromagnetic", "kind_of_order_is_decided_in_this_method": false}, "notes_on_the_results": {"notes": ["It isn't an altermagnet, since a translation takes one spin's atoms to the other's, which makes the two spins' bands the same at every k-point. None of the orders that were searched is one.", "The remaining notes are on the crystal's structure and ground state.", "The magnetic order is undecided, since the lowest states are too close to rank with confidence.", "The gap depends on the order: in r²SCAN+U and on the same k-points, another state, with a net moment of 1.0 μB per formula unit, has a gap that is 0.08 eV narrower."]}}